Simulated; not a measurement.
{"formula": "WMoS4", "space_group": "Amm2", "property": "point defect", "of": {"defect": "Pm on W's site"}, "method": {"name": "r²SCAN+rVV10 supercell at one k-point, searched from several starting structures in PBEsol, corrected for its size, and set against HSE06's band edges, with the 4f electrons of Pm held in the core, as many as Pm³⁺ has", "program": "VASP 6.6.1, with our DFT code for the band edges and the permittivity, and pydefect 0.10.1 for the correction", "known_error": "This sort of defect wasn't checked systematically, but donors' levels deeper than 0.1 eV were 0.4 eV from measured ones on average, and anion vacancies' 0.6 eV; any level at which the 4f shell of Pm gains or loses an electron is missing, and so is any charge that needs one; formation energies were 0.5 eV off for Schottky and Frenkel pairs, nearly all in halides, and a like calculation of neutral oxygen vacancies was 0.8 eV off."}, "notes": ["Charges from +1 to −1 were calculated, in a supercell of 54 atoms whose images lie 9.5 Å apart. There, at one mean-value k-point, away from Γ, VASP relaxed eight defect structures with PBEsol, and then, with r²SCAN+rVV10, the best at each charge that the defect held. A relaxation stops, often at its first step in the second functional, once it is predicted to gain under 4 meV more in the first or 8 meV in the second, and that gain is counted. One that runs out of steps may have up to 50 meV left. The size correction (after Kumagai and Oba) uses a static permittivity of 5.3 to 14.0 by axis.", "The 4f electrons of Pm are held in the core, so any band edge, level or trapping that they would bring is left out.", "The remaining notes are on the crystal's structure and ground state.", "The gap in r²SCAN+rVV10 is typically 20 to 30% too narrow, by our tests."], "caution": "The crystal's structure or ground state is in some doubt; see the notes after the results.", "values": {"host_band_gap_eV": 1.53, "stable_charges": [0, -1], "further_charges_may_be_stable": true, "transition_levels": [{"charges": "0/-1", "above_valence_band_eV": 0.1, "below_conduction_band_eV": 1.43, "kind": "shallow acceptor"}], "formation_energy_with_fermi_level_at_valence_band_top_eV": {"0": 4.99, "-1": 5.09}, "formation_energy_with_fermi_level_in_mid_gap_eV": null, "growth_for_these_energies": {"favours_the_defect": "most", "chemical_potentials_from_elements_at_0_K_eV": {"Pm": -5.64, "W": -2.17}, "in_equilibrium_with": ["solid MoS₂ from the Materials Project", "solid PmS₂ from the Materials Project"]}}, "structure": {"cell": {"a": 3.179, "b": 12.642, "c": 5.488}, "sites": [["W", "2a", 0, 0, 0], ["Mo", "2b", 0.5, 0, 0.4978], ["S", "4d", 0, 0.1233, 0.3319], ["S", "4e", 0.5, 0.1231, 0.8329]], "relaxed_in": "r²SCAN+rVV10", "starting_structure": "a calculated one from the Open Quantum Materials Database"}, "ground_state": {"method": "r²SCAN+rVV10", "program": "our DFT code", "energy_above_hull_meV_per_atom": 3, "magnetic_order": "none"}, "notes_on_the_results": {"notes": ["Aligned by the mean electrostatic potential, HSE06's valence-band top lies 0.26 eV below r²SCAN+rVV10's, and its conduction-band bottom 0.14 eV above r²SCAN+rVV10's, whose gap is 1.13 eV with the supercell's settings. These values leave out spin–orbit coupling, which narrows the ground state's gap by 0.04 eV. Unless it is said below, a deep level stays put while those edges move, so its depth changes by that edge's shift.", "The level (0/−1) is shallow: no deeper state of its hole was found by a search that began in PBEsol, and a hydrogen-like model with a calculated band mass of 0.76 free-electron masses binds it by roughly 0.1 eV.", "At a charge of −1, it has 6 S at 2.64 to 2.66 Å, where W had 6 S at 2.40 Å.", "These energies put the crystal 3 meV per atom above its competing phases of other formulas, which is within the functional's error, so it is taken as level with them, which narrows the chemical potentials' range or fixes them.", "These numbers aren't settled, and are only for information. With the Fermi level at the valence-band top, the formation energy came out at 5.32 eV at a charge of +1. In mid-gap the formation energy came out at 4.32 eV.", "No charge more negative than −1 was calculated, though it may reach one, so a level may be missing, and the formation energy too high. This Pm has three valence electrons fewer than the W that it replaces, so the defect could take electrons as far as a charge of −3, and may well have further acceptor levels. Only the nearest neighbours are listed, so longer bonds may be left out.", "The remaining notes are on the crystal's structure and ground state.", "The crystal's relaxation moved far from the starting structure."]}, "run_times": {"this_property": ["Our DFT code, r²SCAN single point, 2 runs (6 atoms): 4 s (105 k-points) and 7 s (324 k-points) on 4 vCPUs (AMD EPYC).", "Our DFT code, r²SCAN single point with band energies, 4 runs (6 atoms): from 5 s (105 k-points, bands at 39 k-points) to 9 s (243 k-points, bands at 4 k-points) on 4 vCPUs (AMD EPYC), summing to 31 s.", "Our DFT code, HSE06 single point with band energies (6 atoms, 150 k-points, bands at 4 k-points): 50 s on 16 vCPUs (AMD EPYC).", "Our DFT code, r²SCAN DFPT Γ-point phonons, permittivity and Born charges with their ground state (6 atoms, 168 k-points, further k-points of its own for the field's response): 18 s on 16 vCPUs (AMD EPYC).", "pydefect, finite-size charge corrections, 7 runs: 2 to 3 s each on 4 vCPUs (AMD EPYC), summing to 18 s.", "Its runs, timed or not, include those on the perfect crystal, and any on an element, but not those behind its hull of competing phases."]}}